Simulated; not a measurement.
{"material": "amorphous Si₀.₇Nb₀.₃O₂.₁₅ on monolayer MoS₂", "family": "amorphous insulators on monolayer channels", "design": {"channel": "MoS2", "host": "Si", "guest": "Nb", "share": 0.3, "nitrogen": 0}, "what": "one cell of amorphous Si₀.₇Nb₀.₃O₂.₁₅", "formula": "Nb10O73Si24", "method": "Quenched from the melt with the learned potential PET-MAD, which also gave the vibrations, and relaxed with its cell in r²SCAN (our DFT code). The gap with vibrations is from one snapshot, so its difference from the gap at rest is noisy. A gap is at Γ. It passes over one filled level for every 20 anions, and up to as many empty ones that are spread over fewer than ten atoms. The optical permittivity is from r²SCAN in VASP.", "check_against_measurements": {"summary": "This method failed its check, against 20 barriers for holes by photoemission on MoS₂ and WS₂ of one or more layers. A change of insulator was 1.31 eV off (root mean square), where 0.5 was allowed and predicting no change gives 1.28. The values were 1.0 eV off, and the worst, one each of TiO₂ and ZnO, 2.5 eV. Three changes of channel on silica were 0.95 eV off, against 0.57. Six conduction edges by internal photoemission were from 0.4 eV too low to 1.4 eV too high. These figures are from before hydrogen was tethered to the anions in the melt. The channel's gap, which the barrier for electrons subtracts, is unchecked, as are the density, the permittivity and the bonds.", "properties": {}}, "caveats": ["By our own rule, a cell is partly crystallised if its cations' strongest Bragg peak is over half a perfect crystal's. Glassy ones have 0.15 to 0.4 of it, and some lie between.", "The hybrid's gaps of these glasses can miss those of real films by about 2 eV either way. Silica's is 9.9 eV against a measured 8.9 (Afanas'ev and Stesmans, 2000)."], "quench_ps": 13.8, "partly_crystallised": false, "density_g_cm3": 2.459, "optical_permittivity_zz": 2.474, "gap_ev": {"r2scan": 4.207, "hse06": 5.332, "dielectric_dependent_pbe0": 7.603, "dielectric_dependent_pbe0_with_vibrations": 7.603}, "cations": {"Nb": {"anions_around": 5.3, "median_bond_angstrom": 1.934}, "Si": {"anions_around": 4.0, "median_bond_angstrom": 1.625}}, "largest_force_left_ev_angstrom": 0.034, "structure_from_learned_potential": {"lattice_angstrom": [[12.314, 0.0, 0.0], [0.0, 12.314, 0.0], [0.0, 0.0, 12.314]], "sites_fractional": [["O", 0.3268, 0.9788, 0.9203], ["O", 0.8264, 0.1492, 0.1176], ["O", 0.6938, 0.9651, 0.0115], ["O", 0.1377, 0.3917, 0.1326], ["O", 0.2893, 0.8525, 0.7496], ["O", 0.2308, 0.7757, 0.2633], ["Si", 0.9526, 0.5803, 0.6272], ["Si", 0.6638, 0.3612, 0.3326], ["Si", 0.3122, 0.1103, 0.4038], ["Si", 0.5662, 0.7777, 0.2949], ["Nb", 0.7845, 0.0122, 0.5317], ["Nb", 0.1885, 0.7406, 0.8016], ["Si", 0.5001, 0.5427, 0.2576], ["O", 0.9582, 0.7018, 0.5758], ["O", 0.9183, 0.2867, 0.9269], ["O", 0.4786, 0.9357, 0.5593], ["Si", 0.9435, 0.2211, 0.5737], ["O", 0.7423, 0.3231, 0.0335], ["O", 0.0093, 0.5571, 0.1665], ["Si", 0.8121, 0.2785, 0.1376], ["O", 0.2854, 0.0153, 0.3173], ["O", 0.2343, 0.6181, 0.7191], ["O", 0.3772, 0.8744, 0.1026], ["Nb", 0.0711, 0.6333, 0.0478], ["O", 0.9336, 0.4609, 0.3711], ["O", 0.446, 0.8217, 0.3235], ["O", 0.4077, 0.0333, 0.7285], ["O", 0.4343, 0.1506, 0.3727], ["O", 0.0565, 0.2846, 0.3256], ["O", 0.8651, 0.9286, 0.4263], ["Si", 0.7949, 0.3299, 0.9126], ["Si", 0.808, 0.1603, 0.7579], ["O", 0.7402, 0.2572, 0.8174], ["Si", 0.8485, 0.4302, 0.4669], ["O", 0.8227, 0.0667, 0.8516], ["O", 0.9781, 0.9923, 0.092], ["O", 0.1665, 0.4755, 0.341], ["O", 0.418, 0.5421, 0.3649], ["Si", 0.2841, 0.893, 0.0107], ["O", 0.7514, 0.8821, 0.6027], ["O", 0.1089, 0.0874, 0.4155], ["O", 0.6133, 0.8589, 0.2032], ["O", 0.2469, 0.7859, 0.9461], ["Si", 0.9003, 0.5412, 0.8759], ["O", 0.1859, 0.937, 0.0919], ["O", 0.0418, 0.7783, 0.0907], ["O", 0.337, 0.3799, 0.0089], ["O", 0.0637, 0.8803, 0.4994], ["Nb", 0.6085, 0.8583, 0.5431], ["O", 0.2683, 0.4984, 0.533], ["O", 0.8597, 0.6451, 0.947], ["Nb", 0.0047, 0.9774, 0.388], ["O", 0.4779, 0.8513, 0.8406], ["O", 0.0045, 0.4932, 0.9489], ["Si", 0.4256, 0.0514, 0.5997], ["O", 0.1296, 0.2441, 0.9637], ["O", 0.6253, 0.7787, 0.4154], ["O", 0.4263, 0.339, 0.4736], ["O", 0.8643, 0.3092, 0.5167], ["O", 0.0675, 0.2538, 0.5409], ["O", 0.571, 0.6529, 0.2574], ["Si", 0.7563, 0.9617, 0.8923], ["O", 0.0559, 0.9015, 0.2651], ["O", 0.1681, 0.6948, 0.5348], ["O", 0.8364, 0.8559, 0.8998], ["O", 0.6122, 0.2636, 0.4059], ["O", 0.9199, 0.2096, 0.7033], ["Si", 0.5977, 0.8192, 0.7992], ["Si", 0.4979, 0.2279, 0.4584], ["Si", 0.7773, 0.7467, 0.9462], ["Si", 0.3766, 0.9309, 0.8072], ["O", 0.7285, 0.4392, 0.4158], ["O", 0.6521, 0.0003, 0.4664], ["Nb", 0.0401, 0.3373, 0.011], ["Si", 0.8853, 0.0457, 0.1717], ["O", 0.3296, 0.3767, 0.257], ["Nb", 0.0457, 0.432, 0.2683], ["O", 0.9199, 0.1029, 0.5172], ["Nb", 0.3234, 0.4282, 0.4008], ["O", 0.748, 0.7688, 0.0726], ["O", 0.0876, 0.801, 0.7039], ["O", 0.7464, 0.3058, 0.2472], ["Nb", 0.3237, 0.8777, 0.2491], ["O", 0.8585, 0.5151, 0.5653], ["O", 0.7479, 0.1065, 0.6539], ["Si", 0.1894, 0.5795, 0.5973], ["O", 0.6641, 0.9338, 0.8023], ["O", 0.5766, 0.4361, 0.2696], ["O", 0.9249, 0.5805, 0.755], ["O", 0.2454, 0.2296, 0.4095], ["O", 0.3152, 0.0646, 0.5289], ["O", 0.6651, 0.7323, 0.8744], ["O", 0.8019, 0.4549, 0.873], ["Si", 0.0645, 0.9013, 0.1327], ["O", 0.5862, 0.7759, 0.6738], ["O", 0.5019, 0.1572, 0.5717], ["O", 0.9364, 0.0791, 0.286], ["Si", 0.711, 0.8867, 0.1193], ["Si", 0.0691, 0.7748, 0.5737], ["Nb", 0.2967, 0.453, 0.1184], ["O", 0.2088, 0.5862, 0.0678], ["O", 0.0822, 0.6761, 0.8927], ["O", 0.4256, 0.5394, 0.151], ["O", 0.7988, 0.9487, 0.1928], ["O", 0.0709, 0.5227, 0.6138], ["O", 0.9347, 0.3324, 0.1435], ["Si", 0.1133, 0.2182, 0.4216]]}, "structure_after_r2scan": {"lattice_angstrom": [[12.844, 0.299, -0.028], [0.299, 12.222, 0.232], [-0.028, 0.232, 11.931]], "sites_fractional": [["O", 0.3288, 0.9588, 0.9192], ["O", 0.8079, 0.1544, 0.1133], ["O", 0.6899, 0.9639, 0.0121], ["O", 0.1306, 0.3936, 0.135], ["O", 0.3012, 0.8325, 0.7468], ["O", 0.2385, 0.7996, 0.3364], ["Si", 0.9537, 0.5851, 0.6209], ["Si", 0.663, 0.3675, 0.3373], ["Si", 0.3266, 0.1219, 0.4036], ["Si", 0.5636, 0.7773, 0.2972], ["Nb", 0.7963, 0.0081, 0.5242], ["Nb", 0.1917, 0.7344, 0.7973], ["Si", 0.4843, 0.5438, 0.2577], ["O", 0.9668, 0.7053, 0.5612], ["O", 0.9216, 0.2917, 0.9206], ["O", 0.5043, 0.9338, 0.5596], ["Si", 0.9496, 0.2128, 0.5734], ["O", 0.7474, 0.339, 0.0219], ["O", 0.9997, 0.5587, 0.1639], ["Si", 0.8057, 0.2849, 0.1343], ["O", 0.2952, 0.0386, 0.31], ["O", 0.2276, 0.6018, 0.726], ["O", 0.3288, 0.8637, 0.1212], ["Nb", 0.0621, 0.6377, 0.0432], ["O", 0.9322, 0.4654, 0.3687], ["O", 0.4555, 0.8372, 0.3345], ["O", 0.4136, 0.0164, 0.7306], ["O", 0.4409, 0.1645, 0.3715], ["O", 0.0651, 0.2913, 0.3307], ["O", 0.8805, 0.9278, 0.4236], ["Si", 0.8034, 0.3405, 0.8999], ["Si", 0.8081, 0.1626, 0.75], ["O", 0.751, 0.2708, 0.803], ["Si", 0.8507, 0.4337, 0.466], ["O", 0.8068, 0.0686, 0.8505], ["O", 0.9507, 0.9907, 0.0796], ["O", 0.165, 0.4861, 0.3431], ["O", 0.4035, 0.5409, 0.3664], ["Si", 0.2619, 0.8861, 0.0065], ["O", 0.7661, 0.879, 0.6049], ["O", 0.114, 0.0887, 0.4074], ["O", 0.6123, 0.8551, 0.2007], ["O", 0.2408, 0.7736, 0.9463], ["Si", 0.9064, 0.5469, 0.8722], ["O", 0.1521, 0.9463, 0.0433], ["O", 0.0335, 0.7818, 0.0903], ["O", 0.3153, 0.386, 0.0041], ["O", 0.0737, 0.8772, 0.4836], ["Nb", 0.6304, 0.8546, 0.5405], ["O", 0.259, 0.4778, 0.5451], ["O", 0.87, 0.6461, 0.9545], ["Nb", 0.0122, 0.9864, 0.3795], ["O", 0.486, 0.8321, 0.8412], ["O", 0.0069, 0.4923, 0.9443], ["Si", 0.441, 0.0436, 0.6017], ["O", 0.1133, 0.222, 0.9935], ["O", 0.6342, 0.768, 0.4134], ["O", 0.4283, 0.3401, 0.4826], ["O", 0.8745, 0.311, 0.5188], ["O", 0.0703, 0.2416, 0.5498], ["O", 0.5452, 0.6568, 0.2545], ["Si", 0.7474, 0.9617, 0.8893], ["O", 0.0675, 0.9195, 0.2486], ["O", 0.1672, 0.6793, 0.53], ["O", 0.8311, 0.8567, 0.8972], ["O", 0.6142, 0.269, 0.4147], ["O", 0.924, 0.1944, 0.7057], ["Si", 0.6053, 0.812, 0.8028], ["Si", 0.504, 0.2316, 0.4634], ["Si", 0.7842, 0.7469, 0.9549], ["Si", 0.3823, 0.9096, 0.8073], ["O", 0.7326, 0.4396, 0.4174], ["O", 0.6696, 0.9949, 0.4554], ["Nb", 0.0314, 0.3301, 0.0211], ["Si", 0.8687, 0.0473, 0.1674], ["O", 0.3205, 0.372, 0.2625], ["Nb", 0.05, 0.4418, 0.2732], ["O", 0.9282, 0.099, 0.5105], ["Nb", 0.3199, 0.4252, 0.408], ["O", 0.7627, 0.7704, 0.0856], ["O", 0.0977, 0.8019, 0.6924], ["O", 0.7377, 0.3141, 0.2434], ["Nb", 0.3233, 0.8866, 0.2767], ["O", 0.862, 0.5215, 0.563], ["O", 0.7555, 0.1124, 0.6407], ["Si", 0.1819, 0.5648, 0.6038], ["O", 0.6572, 0.932, 0.8006], ["O", 0.5701, 0.4432, 0.2786], ["O", 0.9256, 0.6007, 0.7505], ["O", 0.248, 0.2326, 0.4234], ["O", 0.3357, 0.0586, 0.5261], ["O", 0.6749, 0.7289, 0.8877], ["O", 0.8114, 0.4671, 0.8581], ["Si", 0.051, 0.9104, 0.1137], ["O", 0.6079, 0.7682, 0.6751], ["O", 0.5093, 0.1519, 0.5772], ["O", 0.9292, 0.083, 0.2768], ["Si", 0.7118, 0.8868, 0.1262], ["Si", 0.0756, 0.7693, 0.5619], ["Nb", 0.2836, 0.4549, 0.1204], ["O", 0.1954, 0.5918, 0.0774], ["O", 0.0803, 0.679, 0.8858], ["O", 0.412, 0.5333, 0.1489], ["O", 0.7873, 0.9542, 0.2027], ["O", 0.0661, 0.5165, 0.6179], ["O", 0.9257, 0.325, 0.1456], ["Si", 0.121, 0.2172, 0.428]]}, "run_times": ["r²SCAN and HSE06 on the channel in our DFT code, 2 runs (3 to 12 atoms): 8 to 30 s each on 16 vCPUs (AMD EPYC, Intel Xeon).", "melt, quench and vibrations of the glass with PET-MAD, 6 runs (107 atoms): 1,964 to 2,079 s each on 4 vCPUs (AMD EPYC).", "r²SCAN relaxation of the glass in our DFT code, 6 runs (107 atoms): 195 to 845 s each on 16 vCPUs (AMD EPYC).", "levels of the glass in our DFT code, once with HSE06 and twice with dielectric-dependent PBE0, 6 runs (107 atoms): 280 to 565 s each on 16 vCPUs (AMD EPYC, Intel Xeon).", "melt and quench of the film with PET-MAD, 16 runs (138 atoms): 1,981 to 4,602 s each on 4 vCPUs (AMD EPYC).", "relaxation of the sheet on the film with PET-MAD and D3, 16 runs (174 atoms): 492 to 724 s each on 4 vCPUs (AMD EPYC).", "r²SCAN+rVV10 relaxation of the stack in our DFT code, 16 runs (174 atoms): 58 to 160 s each on 16 vCPUs (AMD EPYC)."]}